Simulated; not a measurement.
{"formula": "TaRuSi", "space_group": "Ima2", "property": "plasma frequency and Fermi velocity", "method": {"name": "r²SCAN", "program": "The DFT code and BoltzTraP2 26.3.1", "known_error": "In our tests on 28 metals, its plasma frequencies missed the measured ones by 13% in the median and were mostly too high, most of all in the magnets Fe and FeSn, at 1.7 and 2.6 times the measured."}, "notes": ["BoltzTraP2 interpolated the bands from 945 irreducible k-points. The sums over the Fermi surface are at 300 K, without spin–orbit coupling. The plasma frequency is Drude's, unscreened. All electrons are taken to have one mean free path λ, which isn't calculated. Correlations that make electrons heavier are left out.", "The remaining notes are on the crystal's structure and ground state.", "A real form can lie above another if it is made at high pressure or temperature. DFT can also misrank two forms, as r²SCAN puts rutile above anatase, and hcp Co above bcc."], "caution": "The crystal's structure or ground state is in some doubt; see the notes after the results.", "structure": {"cell": {"a": 7.257, "b": 11.135, "c": 6.468}, "sites": [["Ta", "4b", 0.25, 0.0009, 0], ["Ta", "4b", 0.25, 0.2192, 0.3613], ["Ta", "4b", 0.25, 0.6963, 0.8755], ["Ru", "4a", 0, 0, 0.3326], ["Ru", "8c", 0.0331, 0.6242, 0.2044], ["Si", "4b", 0.25, 0.0286, 0.5838], ["Si", "8c", 0.0034, 0.6669, 0.5798]], "relaxed_in": "r²SCAN", "starting_structure": "a calculated one from the Materials Project"}, "values": {"plasma_frequency_eV": 2.02, "rms_fermi_velocity_1e5_m_per_s": 1.99, "resistivity_times_mean_free_path_1e-16_ohm_m2": 25.9, "lowest_plasma_frequency_eV": 1.27, "highest_plasma_frequency_eV": 2.91, "resistivity_times_mean_free_path_along_best_axis_1e-16_ohm_m2": 12.8, "resistivity_times_mean_free_path_along_worst_axis_1e-16_ohm_m2": 61.2}, "ground_state": {"method": "r²SCAN", "program": "dft", "energy_above_hull_meV_per_atom": 28, "magnetic_order": "none"}, "notes_on_the_results": {"notes": ["The plasma frequency is 2.91 eV along a, 1.48 along b and 1.27 along c, with a root mean square of 2.02.", "The resistivity times λ is 12.8 × 10⁻¹⁶ Ω m² along a, 47.9 along b and 61.2 along c, with a harmonic mean of 25.9.", "The remaining notes are on the crystal's structure and ground state.", "The crystal lies 28 meV per atom above another structure of this formula, one built by analogy with a form of TaFeSi, in space group Pnma."]}, "run_times": {"this_property": ["r²SCAN single point with band energies, 7 runs (18 atoms, 180 k-points): from 20 s (bands at 58 k-points) to 1.9 min (bands at 945 k-points) on 16 vCPUs (AMD EPYC), summing to 6.5 min.", "BoltzTraP2, band interpolation and Boltzmann transport, 4 runs (18 atoms, 8 bands): from 4 s (58 irreducible k-points) to 7 s (945 irreducible k-points) on 4 vCPUs (AMD EPYC), summing to 19 s.", "Together these used 1.8 vCPU-hours."]}}